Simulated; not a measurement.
{"formula": "LaY5Se6", "space_group": "C2/m", "property": "orbital make-up of the electronic states", "method": {"name": "r²SCAN, with Löwdin's projections of the states", "program": "our DFT code", "known_error": "In our tests on 61 crystals, our DFT code and VASP agreed within 0.05 eV on a centre and 1 point on a share nine times in ten, but another choice of orbitals often changes a share by 10 to 60% of itself, and typically moves a centre by 0.1 eV, or by 0.3 for an early metal's d and 0.7 for a metal's p."}, "notes": ["Our DFT code projects the states on free atoms' orbitals, made orthogonal by Löwdin's method, and our own script averages over energy, so counts and shares are approximate.", "A shell's centre is the mean energy of the middle 80% of its filled states, over all its element's atoms, and its marks are the means around their 10% and 90% points. Its count includes its share of the bonds, so a formally empty shell has one too.", "Energies are from the Fermi level, and states are counted down to −12 eV, or −17 for La 5d, Y 4d and Se 4p. A shell may have gaps between its marks, so its centre is a mean and needn't be a level. Weight in a distant band can pull a mark far out, and the centre too.", "Densities of states are of both spins, and are converged to about 5%, except beside narrow peaks and in dips. Those at the Fermi level are averaged over about 0.1 eV, so beside a steep edge they take in its tail.", "The rest of the states lies in shells that aren't named, such as most elements' outer s, or in no orbital, as between the atoms. Most metals' empty p shells aren't projected on, so their neighbours' counts and shares take in part of that weight.", "The d shells of La and Y are wide enough to take in part of the neighbours' states, so their weight in the filled states and at the Fermi level can be too high.", "The f shell of La is empty in the free atom, so its count is mixed in from other states, and its weight in the filled states and at the Fermi level depends much on the projection.", "These states are calculated without spin–orbit coupling, which would split Se 4p."], "structure": {"cell": {"a": 7.129, "b": 12.345, "c": 7.123, "beta": 109.49}, "sites": [["La", "2a", 0, 0, 0], ["Y", "2d", 0, 0.5, 0.5], ["Y", "4g", 0, 0.3334, 0], ["Y", "4h", 0, 0.1609, 0.5], ["Se", "4i", 0.2604, 0, 0.7471], ["Se", "8j", 0.2418, 0.3274, 0.7422]], "relaxed_in": "r²SCAN", "starting_structure": "a calculated one from the Alexandria database"}, "values": {"filled_shells": {"La 5d": {"electrons_per_atom": 2.3, "centre_eV": null, "lower_mark_eV": null, "upper_mark_eV": -0.3}, "La 4f": {"electrons_per_atom": 0.2, "centre_eV": -2.32, "lower_mark_eV": -5.3, "upper_mark_eV": -0.1}, "Y 4d": {"electrons_per_atom": 2.2, "centre_eV": null, "lower_mark_eV": null, "upper_mark_eV": -0.3}, "Se 4p": {"electrons_per_atom": 4.6, "centre_eV": -5.15, "lower_mark_eV": -6.3, "upper_mark_eV": -4.2}}, "states_at_the_fermi_level_per_eV_per_atom": 0.53, "mean_states_per_eV_per_atom_in_ranges_from_the_fermi_level": {"−1.5 to 0 eV": 0.3, "−0.3 to 0 eV": 0.47, "0 to 0.3 eV": 0.57, "0 to 1.5 eV": 0.81}, "shares_at_the_fermi_level_percent": {"Y 4d": 67, "La 5d": 14, "Se 4p": 7, "La 4f": 4, "the rest": 8}, "states_at_the_fermi_level_per_eV_per_atom_of_its_element": {"La 5d": 0.9, "La 4f": 0.25, "Y 4d": 0.84, "Se 4p": 0.079}}, "ground_state": {"method": "r²SCAN", "program": "our DFT code", "energy_above_hull_meV_per_atom": 8, "magnetic_order": "none"}, "notes_on_the_results": {"notes": ["Part of La 5d lies far down, among the s bands, which pull its lower mark down to −10.6 eV, and can pull its centre too, which comes out at −3.59 eV, so neither is given as a value.", "Part of Y 4d lies far down, among the s bands, which pull its lower mark down to −10.5 eV, and can pull its centre too, which comes out at −3.70 eV, so neither is given as a value.", "Within 1.5 eV of the Fermi level the density of states, per eV and atom and averaged over about 0.1 eV, is highest (1.49) at the upper end of that range. Within 1.5 eV of the Fermi level it is lowest (0.13) at the lower end of that range."]}, "run_times": {"this_property": ["Our DFT code, r²SCAN single point with density of states (12 atoms, 6×6×6 k-mesh, 1,210-point k-mesh for the density of states): 59 s on 16 vCPUs (AMD EPYC)."]}}